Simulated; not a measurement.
{"formula": "LaIr3", "space_group": "R-3m", "property": "relaxed structure and ground state", "method": {"name": "r²SCAN+D3", "program": "dft", "in_general": "The crystal is relaxed with density functional theory in a plane-wave PAW code, using r²SCAN+D3, with spin. That is r²SCAN, a meta-GGA functional, with the D3(BJ) correction for dispersion forces. DFT starts from a learned potential's guess (PET-MAD or PET-OMat) where that lies near the starting structure, and from the starting structure too where the guess goes far. A few collinear magnetic orders are tried wherever a moment survives, and the relaxation keeps the starting symmetry unless such an order lowers it. All this is at 0 K, for perfectly ordered crystals, without zero-point energy, spin–orbit coupling or a Hubbard U. D3 adds an attraction between pairs of atoms, whose strength goes by their elements and their numbers of neighbours. It is used with Becke–Johnson damping and without its three-body term. D4 has one, but its pair terms differ too, since they depend on charges and have other fitted numbers. In the binding between layers, chains or molecules, that difference outweighed the triples in about half of 38 crystals that we compared. For some elements the pairs' strength can change abruptly with the number of neighbours, which put steps of up to 75 meV per atom in the energies of their measured crystals as we scaled the cells. Such steps turned up with Cr, Mn, Fe, Co, Ni, Ge, Mo, Tc, Ru, Pd, In, Sn, W, Re, Tl and Pb, though seldom with some of them."}, "structure": {"cell": {"a": 5.363, "c": 26.452}, "sites": [["La", "3a", 0, 0, 0], ["La", "6c", 0, 0, 0.1397], ["Ir", "3b", 0, 0, 0.5], ["Ir", "6c", 0, 0, 0.3315], ["Ir", "18h", 0.1643, 0.8357, 0.4134]], "relaxed_in": "r²SCAN+D3", "starting_structure": "a calculated one from the Materials Project", "before_relaxation": {"space_group": "R-3m", "cell": {"a": 5.393, "c": 26.583}, "sites": [["La", "3a", 0, 0, 0], ["La", "6c", 0, 0, 0.1396], ["Ir", "3b", 0, 0, 0.5], ["Ir", "6c", 0, 0, 0.3313], ["Ir", "18h", 0.1641, 0.8359, 0.4134]]}}, "values": {"volume_Å3_per_atom": 18.31, "density_g_per_cm3": 16.23, "formation_energy_eV_per_atom": -0.567, "band_gap_eV": 0.0, "magnetic_order": "none"}, "notes_on_the_results": {"notes": ["Relaxed LaIr₃: space group R-3m, 12 atoms in the primitive cell, 18.31 Å³ per atom, 16.23 g/cm³", "Neighbours: La1 has 18 Ir (6 at 3.10 and 12 at 3.42 Å) and 2 La at 3.70 Å. La2 has 12 Ir (6 at 3.11, 3 at 3.18 and 3 at 3.39 Å) and 4 La (3 at 3.41 and 1 at 3.70 Å). Ir1 has 6 Ir at 2.75 Å and 6 La at 3.18 Å [icosahedron]. Ir2 has 9 Ir (3 at 2.60, 3 at 2.65 and 3 at 3.10 Å) and 3 La at 3.10 Å. Ir3 has 7 Ir at 2.60 to 2.75 Å and 5 La (2 at 3.11, 1 at 3.39 and 2 at 3.42 Å) [icosahedron].", "Formation energy: −0.567 eV per atom, from double hcp La (space group P6_3/mmc) and fcc Ir (space group Fm-3m).", "Magnetism: no moments. No lower state came from starting with parallel or opposed spins.", "Band gap (r²SCAN+D3): none, so it is a metal. The density of states at the Fermi level, averaged over about 0.1 eV, is 0.81 per eV per atom."]}, "run_times": {"this_calculation": ["r²SCAN+D3 single point, 10 runs (12 atoms): from 8 s (196 k-points, light settings) to 29 s (196 k-points, spin-polarised, light settings) on 4 vCPUs (AMD EPYC), summing to 3.0 min.", "r²SCAN+D3 single point, 2 runs (12 atoms, 196 k-points, spin-polarised, light settings): 22 to 45 s each on 16 vCPUs (Intel Xeon).", "r²SCAN+D3 relaxation (12 atoms, 196 k-points, 5 steps): 6 s on 16 vCPUs (AMD EPYC).", "r²SCAN+D3 single point with band energies (12 atoms, 242 k-points, bands at 98 k-points): 32 s on 16 vCPUs (Intel Xeon).", "s-dftd3, D3 dispersion energies at several volumes (12 atoms): 1 s on 4 vCPUs (AMD EPYC).", "Together these used 40 vCPU-minutes."]}}